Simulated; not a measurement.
{"film": "amorphous In–Ga–Zn oxide (In:Ga:Zn = 2:1:2)", "defect": "one added H", "method": "Plane-wave PAW DFT in VASP 6.6.1, with the potentials In_d, Ga_d_GW, Zn, O and H, at 450 eV, in a periodic amorphous cell of about 72 metal atoms, made self-consistent at the one k-point (¼, ¼, ¼). Each run begins with a rough one in PBEsol, which in a charged cell gives a BRMIX warning, as it starts from neutral atoms. Every run is a single point at a structure that r²SCAN relaxed in our DFT code, in a cell that a learned potential had quenched. A defect's structure is a minimum from a search about one site. It needn't be the lowest there, nor its charge the stable one. The cell has one defect for about 100 O, and a uniform background cancels any charge. Its O are matched to the perfect film's by the least movement, which also names any vacant site, and a distance from the defect is from the nearest of that site and its H. r²SCAN and LAK are meta-GGAs, and HSE06 is a screened hybrid. A shift is a core electron's binding energy, as XPS sees it, less its element's mean in the perfect cell. An initial-state shift has no hole, and is that of the depth of r²SCAN's 1s level, for the metals too. A shift with the hole comes from the cost in total energy of taking an electron from one atom's O 1s, In 3d, Ga 2p or Zn 2p shell and out of the cell, while the valence electrons relax, without spin, and the atoms and the other core electrons are held. That cost less the 1s level's depth is set against its mean over eight O, or two atoms of that metal, drawn at random from the perfect cell, and the difference is added to the initial-state shift. A defect's cell is aligned with the perfect one on the levels of the half of the atoms that lie furthest from the defect. The atoms described are any hydroxyl's O, the nearest metal to any H on metal and, where electrons are trapped, the nearby metal or pair of metals whose spheres gain most s electrons in r²SCAN. Beside an H, those must also match the metals that hold the electrons in our DFT code. If that leaves no O or no metal, the most changed one is added, which is that within 4 Å whose 1s level the defect moves most, up or down. In, Ga and Zn count as bonded to O within 2.65, 2.35 and 2.5 Å, and to H within 2.45, 2.2 and 2.25, and H to O within 1.3.", "film's_making": "The film is modelled by 7 cubic, periodic and stoichiometric cells of 161 atoms, with no surface and no hydrogen of their own. A learned potential cooled each from a melt, at 10 K/ps from 1,900 to 700 K, at no pressure. 1 more of this film's cells was dropped for beginning to crystallise. r²SCAN relaxed the cells to zero pressure, though a cube keeps a shear stress of about 1 GPa, and aged them: it put a vacancy (neutral, and +2) or a proton at each O, or a hydride beside each metal atom, relaxed, undid that and relaxed again, and kept any form that was over 0.04 eV lower with no O–O or metal–metal bond. A wider search can still find lower ones. A sputtered or ALD film isn't made so, and its structure may differ.", "known_errors": "An initial-state shift can have the wrong sign beside a defect: in our first 450 or so defects, r²SCAN's hole added 0.4 to 1.0 eV at a hydroxyl, and took 0.3 to 1.0 eV from a metal with trapped electrons, 0.2 ± 0.1 from a hydride's metal and 0.1 ± 0.2 from an O beside a vacancy. Beside a charged defect that was alone, with no free carriers, the shifts would be roughly 0.2 eV higher for each positive charge and lower for each negative one, which can be 100% of them, and that isn't added. The few drawn atoms leave the zero of the shifts with a hole unsure by about 0.04 eV, or 8% of a shift of 0.5 eV. In five defects' cells, a cutoff of 600 eV or four k-points moved r²SCAN's shifts by at most 0.01 eV, or 2% of their mean size. Between gases, such shifts were within about 5% of those of PySCF with all electrons, though each metal had only two or three gases. No larger cell was tried, and no second code has repeated a film.", "lab_check": "Against hydroxyls' measured O 1s shifts in eight crystalline hydroxides and oxyhydroxides, r²SCAN's were 14% (0.16 eV) off on average, mostly too small, which passes our bar of 25%. LAK's and HSE06's were 12% off. In amorphous InGaZnO₄, ZnGa₂O₄ and ZnAl₂O₄, seven separations of O 1s from a metal's line, less the same in that metal's own oxide, were 92% (0.23 eV) off in r²SCAN, which misses that bar, though the sources themselves scatter by 0.1 to 0.3 eV. The shifts of metal–metal bonds in GaSe and InSe had the right sign and were 33% too small, but are too few for a test. No shift at a vacancy or a hydride was checked.", "series": "XPS shifts: added H atoms in amorphous In–Ga–Zn oxide (In:Ga:Zn = 2:1:2)", "cell": {"name": "cell 2, site 93", "atoms_with_no_defect": "In28 Ga14 Zn28 O91", "side_Å": 12.71, "film's_density_g/cm³": 6.03}, "charge": "−1", "hydrogen_is": "a hydroxyl", "atoms_within_4_Å_of_the_defect_or_described_below,_by_their_numbers_in_this_cell,_xyz_in_Å": "H 161: 0.00 0.00 0.00; O 123: -0.94 -0.26 0.14; O 158: 1.55 0.66 0.32; Ga 28: -1.81 1.00 -1.08; In 19: 0.14 -1.05 2.17; In 8: 1.97 -1.73 0.12; O 114: -0.46 1.33 -2.27; Zn 44: 0.72 2.59 0.14; O 75: 0.18 -2.20 -1.71; In 14: -1.78 -2.13 -0.80; O 93: -1.20 2.64 0.10; Ga 33: 2.40 1.06 1.96; O 99: -1.18 0.54 3.02; O 74: -2.25 -0.60 -2.33; In 18: -0.34 -0.61 -3.25; In 11: 2.58 0.89 -1.95; O 129: -3.32 1.00 -0.06; In 24: -2.40 1.95 1.75; O 119: 1.37 2.64 2.15; O 103: 1.83 2.78 -1.59; O 88: 3.48 -0.85 -1.19; O 107: -1.55 -2.17 2.71; O 152: 1.52 0.37 3.51", "about_this_form": ["Its H is bonded as at charge +1, and metals nearby trap the two further electrons. Except in Ga-rich films with no In, such forms nearly always lie over their site's form at +1 in HSE06, even with the Fermi level at the conduction edge."], "atoms": [{"line": "O 1s of atom 123", "is": "a hydroxyl's O", "neighbours_(and_how_many_O_each_metal_has)": "Ga at 1.96 Å (5 O), In at 2.25 Å (6 O), In at 2.43 Å (5 O); H at 0.991 Å", "from_the_defect_Å": 0.99, "in_the_perfect_film": "Ga at 1.88 Å (5 O), In at 2.08 Å (5 O), In at 2.12 Å (6 O)", "moved_from_there_Å": 0.22, "initial-state_shift_in_r²SCAN_eV": 0.62, "of_which_the_change_from_the_perfect_film_eV": 1.07, "shift_with_the_hole_eV": {"r²SCAN": 1.2, "LAK": 1.33, "HSE06": 1.18}}, {"line": "In 3d of atom 8", "is": "a metal with a share of the trapped electrons", "neighbours": "O at 2.15, 2.19, 2.32, 2.44 and 2.61 Å; nearest metal In at 2.83 Å", "from_the_defect_Å": 2.63, "in_the_perfect_film": "O at 2.07, 2.09, 2.12, 2.21 and 2.26 Å; nearest metal Zn at 2.94 Å", "moved_from_there_Å": 0.37, "s_electrons_gained_in_r²SCAN": 0.14, "initial-state_shift_in_r²SCAN_eV": 0.39, "of_which_the_change_from_the_perfect_film_eV": -0.1, "shift_with_the_hole_eV": {"r²SCAN": -0.2, "LAK": -0.19, "HSE06": -0.26}}, {"line": "In 3d of atom 19", "is": "a metal with a share of the trapped electrons", "neighbours": "O at 2.10, 2.24, 2.32, 2.39 and 2.43 Å; nearest metal In at 2.83 Å", "from_the_defect_Å": 2.41, "in_the_perfect_film": "O at 2.08, 2.08, 2.08, 2.10 and 2.28 Å; nearest metal Ga at 3.20 Å", "moved_from_there_Å": 0.36, "s_electrons_gained_in_r²SCAN": 0.1, "initial-state_shift_in_r²SCAN_eV": 0.47, "of_which_the_change_from_the_perfect_film_eV": 0.27, "shift_with_the_hole_eV": {"r²SCAN": -0.09, "LAK": -0.08, "HSE06": -0.15}}], "other_atoms_within_4_Å": {"columns": "the atom (and its neighbours), its distance from the defect in Å, its initial-state shift in r²SCAN, and the change in that from the perfect film, in eV", "rows": ["O 158 (In2GaZn, was In2Ga) 1.72 -0.20 -0.70", "Ga 28 (5 O) 2.33 0.10 0.25", "O 114 (InGaZn) 2.67 -0.33 0.01", "Zn 44 (5 O, was 4 O) 2.70 0.21 -0.20", "O 75 (In3Ga) 2.80 -0.17 -0.34", "In 14 (6 O) 2.88 -0.25 0.24", "O 93 (In2GaZn) 2.91 -0.03 -0.12", "Ga 33 (4 O) 3.27 0.22 0.09", "O 99 (In4) 3.29 0.34 -0.32", "O 74 (In2GaZn) 3.30 -0.12 0.13", "In 18 (6 O) 3.33 -0.20 0.00", "In 11 (6 O, was 5 O) 3.35 -0.05 -0.15", "O 129 (In2GaZn) 3.47 -0.26 0.05", "In 24 (6 O) 3.56 0.12 -0.06", "O 119 (In2GaZn) 3.67 0.21 -0.28", "O 103 (InGaZn2, was InGaZn) 3.69 -0.27 -0.30", "O 88 (In3Zn) 3.78 -0.03 -0.13", "O 107 (In3Zn) 3.80 -0.07 -0.12", "O 152 (In2Ga2, was InGa2Zn) 3.84 0.51 0.04"]}, "initial-state_shifts_in_r²SCAN_of_the_cell's_90_O_other_than_a_hydroxyl's": {"mean_change_from_the_perfect_film_of_the_12_within_4_Å_eV": -0.17, "greatest_eV": {"here": 0.82, "at_the_same_sites_in_the_perfect_film": 0.9}, "number_over_+0.8_eV": {"here": 1, "at_the_same_sites_in_the_perfect_film": 1}}, "rough_addition_to_the_shifts_beside_the_defect_if_it_were_alone,_with_no_background_or_free_carriers,_as_a_point_charge_in_the_film's_calculated_static_permittivity_eV": -0.2, "mean_seconds_for_one_hole_on_16_vCPUs,_with_the_last_two_starting_from_r²SCAN's_orbitals": {"the start in PBEsol": 212, "r²SCAN": 355, "LAK": 523, "HSE06": 2322}, "run_times": ["r²SCAN ground state, with core levels and field gradients, in VASP, 2 runs (161 to 162 atoms): 639 to 952 s each on 16 vCPUs (AMD EPYC).", "single points with a core hole in r²SCAN, then LAK, then HSE06, in VASP, 3 runs (162 atoms): 3,029 to 3,905 s each on 16 vCPUs (AMD EPYC, Intel Xeon).", "LAK ground state, with core levels and field gradients, in VASP (162 atoms): 635 s on 16 vCPUs (Intel Xeon).", "HSE06 ground state, with core levels and field gradients, in VASP (162 atoms): 2,700 s on 16 vCPUs (Intel Xeon)."]}